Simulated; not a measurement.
{"what": "Modifying a surface, as before an etch: added HF, on bare α-Al₂O₃(0001)", "coverage": "7 HF molecules in the cell, which is 5.1 per nm², or 1 for each (1×1) cell of the unreconstructed face", "series": "The coverage changes, through 1, 4, 7, 10, 14 and 21 in the cell.", "method": "Plane-wave PAW DFT in our DFT code, with a smooth cutoff centred on 570 eV, a Γ-centred 2×2 mesh, a dipole correction, and Gaussian smearing of 0.02 eV, extrapolated to zero. Slabs and gases were relaxed in r²SCAN+rVV10. RPBE, rev-vdW-DF2 and HSE06 are single points on the r²SCAN+rVV10 structures and lattice, and of those only rev-vdW-DF2 has dispersion. The cell keeps the untreated lattice, so a modified layer can be strained. Energies have no zero-point, thermal or spin–orbit terms, and none is a barrier. Each slab's energy had a search for lower electronic states, spin-polarised ones included (a lighter one in HSE06). Each gas is the lowest of a few shapes, in each functional's own lowest spin, which needn't be the measured ground state.", "starting_surface": "Al₅₆O₈₄, over 137.0 Å². The slab was cut from the bulk crystal, with 4 Al–O₃–Al layers, of which the lowest is held. Its back is bare and relaxed.", "search": "Basin hopping with short anneals, on the learned potentials PET-MAD-XS and PET-MAD-S (1.6), which have no spin, tried 43,595 structures, with the added atoms on the surface, in its bonds and beneath it. From the lowest, 200 more were tried on another learned potential. The lowest structures at a neighbouring coverage (after a further search) and with other added elements were also tried here, first on a learned potential. The structure shown was missed by this coverage's own search, and found by a further search from a neighbouring coverage's lowest. The surface's own atoms could move, but none was added or lost. A structure didn't count if a molecule had come off (but for a hydride that hydrogen bonds hold), if two like added atoms had bonded, if one lay among the held atoms, or if it stood over 6 Å above the starting top. DFT calculated 26 of them and relaxed 20, with PET-MAD-S choosing the optimiser's steps. The lowest in this cell needn't be the real surface's form, nor one that it can reach.", "known_errors": "This surface's values haven't been checked against measurements. On elemental metals, r²SCAN+rVV10 overbound 14 measured adatoms by a mean 12% of their bonds (0.41 eV), and RPBE erred by 5%. Against nine measured enthalpies of reactions among main-group gases, the bare electronic energies were off by a mean 2% (0.16 eV) in r²SCAN+rVV10, 8% in RPBE, 5% in rev-vdW-DF2 and 2% in HSE06. Against four of tungsten's fluorides, which also lack spin–orbit coupling, r²SCAN+rVV10 overbound by a mean 7% (0.9 eV). Removal energies haven't been checked against measurements, and aren't etch rates. They can jump by several eV between coverages, with how well the hole heals. Of about 1,600 whose remaining atoms another calculation also reached, a fifth were over 10% lower with the rest in its lowest known form. RPBE's removal energies can be far below the others'. In one test each on Si, TiN and HfO₂, relaxing the slabs in RPBE at its own volume raised them by 1, 5 and 19% (up to 0.65 eV), which closed under a fifth of that difference. A second search, twice as hard and from another seed, ended over 0.05 eV a cell above or below the first in 3 of 78 plain overlayers, and in 33 of 76 rebuilt layers. Those 33 differed by a median 3% of the mean reaction energy (0.04 eV), and four by over 10%. On the same structures and one k-point, VASP differed from our DFT code by a mean 0.7% in both 173 reaction energies (0.01 eV) and 100 removal energies (0.03 eV). Lower structures can still have been missed. A rebuilt layer's shift of levels depends on the structure that its search ended in, which all the methods share. In 76 such layers a second search moved it by a mean 22% (0.24 eV) in r²SCAN+rVV10, and by up to 2 eV, with a change of sign. It moved 78 plain overlayers' shifts by a mean 4%, and seven of those by 0.05 to 0.5 eV.", "lowest_structure_in_r²SCAN+rVV10": "Back bonds broken in the cell: 9. Added atoms that lie beneath a neighbour, other than H on N, O or a halogen: 0. Atoms other than H, N, O, S and halogens that lie over 1.2 Å from the starting places that they best match: 2 Al (up to 5.6 Å). Still whole: 0 of the 7 HF. New bonds among the surface's own atoms: 9 Al–O.", "reaction_energies_eV (negative is downhill)": [{"reaction": "HF(g) → HF(surface, split or whole)", "mean_from_the_starting_surface": {"r²SCAN+rVV10": -2.6, "RPBE": -2.09, "rev-vdW-DF2": -2.39, "HSE06": -2.34}, "methods_on_its_sign": "they agree", "mean_from_4_to_7_in_the_cell": {"r²SCAN+rVV10": -2.34, "RPBE": -1.78, "rev-vdW-DF2": -2.13, "HSE06": -2.06}}], "taking_off_an_atom": {"about": "The energy to take one atom of the surface into the gas, alone or with ligands from within 5 Å. PET-MAD-S ranked up to 12 unlike atoms that have enough within that reach, mostly with only their own and the nearest others, and DFT relaxed what the easiest of those left behind. That had no further search, so each value is an upper bound on its reaction's energy in this cell. A lone atom was taken from a modified site. Bonds and moves are net changes, since a like atom can drop into the hole. Only these products were tried.", "from_this_surface": [{"leaves_as": "AlF₃(g)", "its_unpaired_electrons_in_r²SCAN+rVV10": 0, "energy_eV": {"r²SCAN+rVV10": 4.68, "RPBE": 3.19, "rev-vdW-DF2": 4.19, "HSE06": 3.96}, "methods_on_the_sign": "they agree", "bonds_cut": {"Al–O": 4, "Al–F": 3}, "net_bonds_gained_by_the_rest": {"Al–O": 1}, "its_ligands": "It had 2 of its 3 ligands, and took 1 from other atoms.", "atoms_tried": 8, "largest_move_of_the_rest_Å": 2.72}, {"leaves_as": "H₂O(g)", "its_unpaired_electrons_in_r²SCAN+rVV10": 0, "energy_eV": {"r²SCAN+rVV10": 2.41, "RPBE": 1.76, "rev-vdW-DF2": 2.22, "HSE06": 2.12}, "methods_on_the_sign": "they agree", "bonds_cut": {"Al–O": 2, "O–H": 1}, "net_bonds_gained_by_the_rest": {"Al–F": 1}, "its_ligands": "It had 1 of its 2 ligands, and took 1 from other atoms.", "atoms_tried": 12, "largest_move_of_the_rest_Å": 2.68}]}, "the_modified_layer": {"about": "All in r²SCAN+rVV10, as means over each group. For the surface's own atoms, two numbers are the values before and after the modification. Bonds are judged by distance. A back bond joins two of the starting surface's atoms, other than H and terminal groups, and counts as broken once it's 25% longer or another atom has gone into it. ICOHP (more negative for a stronger covalent bond, and not a bond energy) and the bond order ICOBI come from our DFT code's own, still provisional projection, and compare only between bonds of the same elements. Bader's charges are left out where their basins are in doubt. Löwdin's depend on the projection, and show only trends.", "added_atoms": [{"atoms": "5 F, bonded to 2 Al", "height_over_those_Å": 1.04, "Bader_charge_e": -0.91, "Löwdin_charge_e": -0.48, "F–Al": {"length_Å": 1.852, "range_Å": [1.77, 1.95], "ICOHP_eV": -4.86, "ICOBI": 0.35}}, {"atoms": "2 F, bonded to 1 Al", "height_over_those_Å": 1.29, "Bader_charge_e": -0.89, "Löwdin_charge_e": -0.56, "F–Al": {"length_Å": 1.678, "ICOHP_eV": -7.46, "ICOBI": 0.6}}, {"atoms": "7 H, bonded to 1 O", "height_over_those_Å": 0.55, "Bader_charge_e": 0.62, "Löwdin_charge_e": 0.42, "H–O": {"length_Å": 0.964, "ICOHP_eV": -9.25, "ICOBI": 0.79}}], "lowest_and_highest_added_atom_over_the_starting_top_Å": [-0.22, 2.66], "mean_distance_to_the_nearest_like_added_atom_Å": {"F": 3.38, "H": 3.1}, "the_surface's_atoms": [{"atoms": "10 Al, bonded to 1 F of the added atoms", "rise_Å": 0.24, "Bader_charge_e": [2.58, 2.6], "change_of_Löwdin_charge_e": 0.01, "back_bonds_an_atom": {"before": 4.8, "kept": 4.0, "broken": 0.8, "new": {"O": 0.5}}, "kept_back_bonds": {"to": "O", "length_Å": [1.848, 1.872], "ICOHP_eV": [-5.28, -5.05], "ICOBI": [0.467, 0.438]}}, {"atoms": "1 Al, bonded to 2 F of the added atoms", "rise_Å": 1.18, "Bader_charge_e": [2.55, 2.62], "change_of_Löwdin_charge_e": -0.02, "back_bonds_an_atom": {"before": 3.0, "kept": 2.0, "broken": 1.0, "new": {"O": 2.0}}, "kept_back_bonds": {"to": "O", "length_Å": [1.687, 1.894], "ICOHP_eV": [-6.94, -4.56], "ICOBI": [0.701, 0.395]}}, {"atoms": "4 O, bonded to 1 H of the added atoms", "rise_Å": 0.01, "Bader_charge_e": [-1.71, -1.5], "change_of_Löwdin_charge_e": 0.13, "back_bonds_an_atom": {"before": 3.0, "kept": 2.5, "broken": 0.5}, "kept_back_bonds": {"to": "Al", "length_Å": [1.812, 1.912], "ICOHP_eV": [-5.61, -4.56], "ICOBI": [0.48, 0.376]}}, {"atoms": "3 lifted O, bonded to 1 H of the added atoms", "rise_Å": 2.08, "Bader_charge_e": [-1.71, -1.47], "change_of_Löwdin_charge_e": 0.1, "back_bonds_an_atom": {"before": 3.0, "kept": 0.7, "broken": 2.3, "new": {"Al": 1.3}}, "kept_back_bonds": {"to": "Al", "length_Å": [1.687, 1.868], "ICOHP_eV": [-6.93, -5.06], "ICOBI": [0.701, 0.455]}}], "broken_back_bonds_in_the_cell": 9}, "levels_eV": {"about": "The edges are the highest filled and lowest empty levels on the mesh, from the vacuum over the top face. The whole slab's are often states of its untreated back, so the upper half's take only levels with a third or more of their weight above about the starting slab's middle, and can jump by 1 eV or more as a level crosses that share. They are a thin slab's, which may be surface states, and aren't the bulk's ionisation energy or electron affinity.", "edges": {"r²SCAN+rVV10": {"before": {"whole_slab": [-6.65, -1.29], "upper_half": [-6.65, -1.29]}, "after": {"whole_slab": [-7.1, -1.69], "upper_half": [-7.1, -1.33]}}, "HSE06": {"before": {"whole_slab": [-7.37, -1.19], "upper_half": [-7.37, -1.19]}, "after": {"whole_slab": [-7.92, -1.67], "upper_half": [-7.92, -1.32]}}}, "rise_of_the_vacuum_level_over_the_held_atoms'_potential": {"r²SCAN+rVV10": 0.48, "RPBE": 0.5, "rev-vdW-DF2": 0.42, "HSE06": 0.55}}, "other_structures": {"others_that_r²SCAN+rVV10_relaxed_to_within_0.01_to_0.2_eV_a_cell": 1, "some_with_other_sites_or_bonds (which needn't be the next lowest)": [{"r²SCAN+rVV10_energy_above_this_one_eV_a_cell": 0.31, "added_atoms": "7 H bonded to 1 O; 4 F bonded to 2 Al; 2 F bonded to 1 Al; 1 F bonded to 3 Al, with at least one of those over 0.6 Å above it. Broken bonds of the surface's own: 11. New ones: 10."}, {"r²SCAN+rVV10_energy_above_this_one_eV_a_cell": 1.5, "added_atoms": "7 H bonded to 1 O; 3 F bonded to 2 Al; 2 F bonded to 1 Al; 1 F bonded to 3 Al; 1 F bonded to 3 Al, with at least one of those over 0.6 Å above it. Broken bonds of the surface's own: 12. New ones: 10."}, {"r²SCAN+rVV10_energy_above_this_one_eV_a_cell": 1.85, "added_atoms": "7 H bonded to 1 O; 5 F bonded to 1 Al; 1 F bonded to 2 Al; 1 F bonded to 3 Al. Broken bonds of the surface's own: 4. New ones: 3."}]}, "structure": {"about": "Relaxed in r²SCAN+rVV10, in Cartesian Å, and without its 63 deepest atoms.", "cell": [[12.576, 0.0, 0.0], [-6.288, 10.891, 0.0], [0.0, 0.0, 26.0]], "added": ["H 3.51 6.29 11.42", "H 2.10 3.07 11.30", "H -1.53 8.32 11.22", "F 5.44 0.92 10.94", "F -4.13 7.35 10.88", "F 0.66 6.12 10.78", "F 9.58 4.96 10.65", "H 7.40 0.11 9.52", "H 6.79 7.90 9.50", "H 4.36 10.10 8.88", "H -3.88 8.50 8.60", "F 9.61 1.14 8.58", "F 2.27 9.30 8.56", "F -4.74 10.48 8.54"], "others": ["O -1.39 7.52 10.72", "O 3.46 5.65 10.71", "O 1.49 3.47 10.68", "Al -2.86 6.75 9.94", "Al 1.83 5.15 9.87", "Al -0.09 7.26 9.39", "Al 5.25 1.08 9.29", "Al 4.45 5.73 9.15", "Al 9.05 4.16 9.15", "Al 0.95 2.61 9.14", "O 6.96 0.46 8.73", "O 6.02 5.16 8.68", "O 7.76 3.10 8.68", "O 1.53 6.65 8.65", "O 5.23 9.77 8.64", "O -1.37 6.22 8.64", "O -0.34 1.57 8.64", "O 5.10 2.67 8.63", "O -0.22 8.85 8.60", "O 4.22 7.35 8.60", "O -2.96 8.16 8.59", "O -2.18 10.87 8.59", "O 0.66 4.31 8.58", "O 8.75 5.82 8.57", "O 3.12 4.67 8.56", "O -2.02 3.55 8.56", "O 2.45 2.00 8.55", "O 6.86 7.80 8.54", "Al -1.77 9.35 7.77", "Al 0.00 0.03 7.75", "Al 7.16 6.21 7.74", "Al 2.71 7.75 7.74", "Al -0.92 4.69 7.73", "Al 8.11 1.60 7.72", "Al 3.60 3.09 7.72", "Al 6.28 3.63 7.57", "Al 5.38 8.32 7.46", "Al 10.84 2.10 7.45", "Al 2.73 0.53 7.43", "Al 0.87 9.78 7.37", "Al -2.70 6.74 7.22", "Al 1.78 5.18 7.20", "O 6.70 2.02 6.53", "O 8.35 0.10 6.52", "O 7.46 4.77 6.51", "O 4.70 4.08 6.50", "O 11.18 0.51 6.50", "O 3.79 8.75 6.49", "O -3.18 9.80 6.48", "O -0.66 10.29 6.47", "O 6.55 9.46 6.47", "O 5.80 6.72 6.47", "O 9.21 2.50 6.47", "O 1.32 8.24 6.46", "O -0.59 3.24 6.46", "O 1.12 0.95 6.45", "O 0.18 5.65 6.44", "O -1.52 7.90 6.44", "O 2.97 6.34 6.43", "O 3.87 1.67 6.43", "O 8.29 7.19 6.43", "O -2.29 5.15 6.42", "O 2.20 3.59 6.41", "Al 3.60 10.38 5.64", "Al 5.40 1.05 5.62", "Al -4.51 8.84 5.61", "Al 4.52 5.70 5.61", "Al 8.96 4.13 5.61", "Al 0.90 2.57 5.59", "Al 0.00 7.28 5.58", "Al 6.29 10.89 5.17", "Al 8.09 1.55 5.17", "Al -1.81 9.34 5.16", "Al 7.18 6.23 5.16", "Al 3.60 3.11 5.15", "Al 2.71 7.79 5.15", "Al -0.90 4.65 5.13"]}, "run_times": ["r²SCAN+rVV10 relaxation of the starting surface in our DFT code, with other functionals' single points (140 atoms): 652 s on 16 vCPUs (AMD EPYC).", "r²SCAN+rVV10 relaxations of a gas in our DFT code, with other functionals' single points, 3 runs (2 to 4 atoms): 85 to 1,851 s each on 8 vCPUs (AMD EPYC).", "relaxations with the treatment undone, on the learned potential PET-MAD-S (1.6): 41 s on 16 vCPUs (AMD EPYC 9755).", "HSE06 single points in our DFT code, from r²SCAN+rVV10's states (140 atoms): 32 s on one H200.", "basin hopping on the learned potentials PET-MAD-XS and PET-MAD-S (1.6), 6 runs (154 atoms): 5,747 to 8,145 s each on 16 vCPUs (AMD EPYC, Intel Xeon).", "random changes to structures, with no calculation: 12 s on 4 vCPUs (Intel Xeon).", "relaxations with a learned potential, and not DFT, 6 runs (154 atoms): 2 to 31 s each on one shared H100.", "r²SCAN+rVV10 relaxations of a coverage's candidates in our DFT code, with other functionals' single points, 4 runs (154 atoms): 874 to 2,323 s each on 16 vCPUs (AMD EPYC, AMD EPYC 9755, Intel Xeon Platinum 8488C).", "r²SCAN+rVV10 relaxations of the surfaces that products leave behind, in our DFT code, with other functionals' single points (151 atoms): 1,348 s on 16 vCPUs (Intel Xeon 6975P-C).", "HSE06 single points in our DFT code, from r²SCAN+rVV10's states (154 atoms): 78 s on one H100."]}